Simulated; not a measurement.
{"formula": "TeSe3O", "space_group": "P1", "property": "spin–orbit splittings at the band edges", "method": {"name": "r²SCAN with spin–orbit coupling", "program": "dft", "known_error": "In our tests on 11 semiconductors with no atom heavier than tellurium, r²SCAN's split-off energies were typically 5% under the measured ones (in Carrier and Wei, arXiv:cond-mat/0403409), while its gaps are usually too narrow, and its spin splittings have had only one test against measurement (Sakano et al., arXiv:1205.3005)."}, "notes": ["The bands, and so the gap, were made self-consistent with spin–orbit coupling, with no atom moved.", "Coordinates of k are in the reciprocal axes of the conventional cell.", "The remaining notes are on the crystal's structure and ground state.", "The gap in r²SCAN+rVV10 is typically 20 to 30% too narrow, by our tests."], "caution": "The crystal's structure or ground state is in some doubt; see the notes after the results.", "values": {"r²SCAN_gap_without_the_coupling_eV": 1.51, "r²SCAN_gap_with_the_coupling_eV": 1.47, "valence_top_at": "near k = (0.03, 0.06, 0.49)", "conduction_bottom_at": "near k = (0.06, 0.08, 0.18)", "valence_spin_splitting_meV": 16, "valence_spin_splitting_coefficient_α_eV_Å": 0.16, "conduction_spin_splitting_meV": 44}, "structure": {"cell": {"a": 4.244, "b": 8.382, "c": 8.021, "alpha": 80.02, "beta": 84.12, "gamma": 76.17}, "sites": [["Te", "1a", 0, 0, 0], ["Te", "1a", 0.4194, 0.1276, 0.6129], ["Se", "1a", 0.1905, 0.6781, 0.0562], ["Se", "1a", 0.1379, 0.7744, 0.5102], ["Se", "1a", 0.2838, 0.3642, 0.8166], ["Se", "1a", 0.4877, 0.6732, 0.2886], ["Se", "1a", 0.8934, 0.5628, 0.6702], ["Se", "1a", 1.0449, 0.2538, 0.3942], ["O", "1a", 0.0837, 1.0224, 0.7573], ["O", "1a", 0.5671, 0.0151, 0.9612]], "relaxed_in": "r²SCAN+rVV10", "starting_structure": "a calculated one from the Alexandria database"}, "ground_state": {"method": "r²SCAN+rVV10", "program": "dft", "energy_above_hull_meV_per_atom": 134, "magnetic_order": "none"}, "notes_on_the_results": {"notes": ["Without the coupling, neither edge is a threefold level that lies clear of the other bands, so no split-off energy is given.", "Spins at the valence edge: the band's two branches lie 16 meV apart. The edge lies 0.065 Å⁻¹ from the zone-boundary point k = (0, 0, 0.5), where time reversal makes them meet, and 3.1 meV higher than the band there. Near that point they part by 2αk, with a linear coefficient α of 0.16 eV Å along [0 2 −1], 0.07 roughly along [2 1 3], and next to nothing at right angles to both. The spins mix Rashba's pattern with Dresselhaus's. Their component along any one axis makes up at most 86% of their squared length, with each direction of k weighted by its splitting squared. Rashba's pattern makes up 36% of the spins' squared length, with the same weights.", "Spins at the conduction edge: the band's two branches lie 44 meV apart. The edge lies 0.159 Å⁻¹ from Γ, where time reversal makes them meet, and 25 meV lower than the band there. The mean of the two branches is lower at the edge too, and without the coupling the edge already lies 0.16 Å⁻¹ from Γ. So it has been moved by something besides the splitting, and no linear coefficient describes it. Close to Γ the band's branches part by 2αk, with α of 0.21 eV Å roughly along [2 −1 0], 0.17 roughly along [2 1 2], and next to nothing at right angles to both, which doesn't count as the edge's.", "The remaining notes are on the crystal's structure and ground state.", "The crystal's relaxation moved far from the starting structure."]}, "run_times": {"this_property": ["r²SCAN single point (10 atoms, 48 k-points): 24 s on 4 vCPUs (AMD EPYC).", "r²SCAN single point (10 atoms, 144 k-points): 18 s on 16 vCPUs (AMD EPYC).", "r²SCAN single point with band energies (10 atoms, 48 k-points, bands at 154 k-points): 24 s on 16 vCPUs (AMD EPYC).", "r²SCAN single point with band energies, 2 runs (10 atoms, 48 k-points): 27 s (bands at 15 k-points) and 34 s (bands at 30 k-points) on 4 vCPUs (AMD EPYC).", "r²SCAN+SOC single point with band energies (10 atoms, 48 k-points, with a search for the band edges over many further k-points): 68 s on 16 vCPUs (AMD EPYC).", "Together these used 35 vCPU-minutes."]}}